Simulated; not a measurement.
{"material": "amorphous SiSnO₄ on Ge", "family": "amorphous insulators on silicon, germanium and other cubic channels", "design": {"channel": "Ge", "host": "Si", "guest": "Sn", "share": 0.5, "nitrogen": 0}, "what": "one cell of amorphous SiSnO₄", "formula": "Sn19O76Si19", "method": "Quenched from the melt with the learned potential PET-MAD, which also gave the vibrations, and relaxed with its cell in r²SCAN (our DFT code). The gap with vibrations is from one snapshot, so its difference from the gap at rest is noisy. A gap is at Γ. It passes over one filled level for every 20 anions, and up to as many empty ones that are spread over fewer than ten atoms. The optical permittivity is from r²SCAN in VASP.", "check_against_measurements": {"summary": "This method failed its check, against internal photoemission from one group on 12 channels and photoemission from seven groups on silicon. Between channels, a change in the insulator's conduction edge over the channel's valence edge was 0.68 eV off (root mean square), where 0.5 was allowed and predicting no change gives 0.70. A change of insulator was 0.69 eV off for electrons, against 0.64, and 0.87 for holes, against 0.92. Without silica, both were about twice as far off as predicting no change. Against internal photoemission, the conduction edges of insulators other than silica lay 0.5 eV too low on silicon, on average, and 0.5 eV too high on germanium. Barriers for holes were 0.7 eV too high on average, and Al₂O₃'s and HfO₂'s on silicon 0.9 to 2.3 eV too high. Nine of the alloy channels weren't compared, SiGe among them. The channel's gap, which the barrier for electrons subtracts, is unchecked, as are the density, the permittivity and the bonds.", "properties": {}}, "caveats": ["By our own rule, a cell is partly crystallised if its cations' strongest Bragg peak is over half a perfect crystal's. Glassy ones have 0.15 to 0.4 of it, and some lie between.", "The hybrid's gaps of these glasses can miss those of real films by about 2 eV either way. Silica's is 9.9 eV against a measured 8.9 (Afanas'ev and Stesmans, 2000)."], "quench_ps": 14.7, "partly_crystallised": false, "density_g_cm3": 3.795, "optical_permittivity_zz": 2.739, "gap_ev": {"r2scan": 2.57, "hse06": 3.688, "dielectric_dependent_pbe0": 5.614, "dielectric_dependent_pbe0_with_vibrations": 5.516}, "cations": {"Si": {"anions_around": 4.0, "median_bond_angstrom": 1.624}, "Sn": {"anions_around": 5.316, "median_bond_angstrom": 2.045}}, "largest_force_left_ev_angstrom": 0.046, "structure_from_learned_potential": {"lattice_angstrom": [[12.305, 0.0, 0.0], [0.0, 12.305, 0.0], [0.0, 0.0, 12.305]], "sites_fractional": [["Sn", 0.7716, 0.5401, 0.3633], ["Si", 0.6626, 0.6803, 0.0329], ["Si", 0.7933, 0.2409, 0.9651], ["Si", 0.8246, 0.3888, 0.5584], ["Sn", 0.5451, 0.1292, 0.8735], ["O", 0.5388, 0.1828, 0.1998], ["O", 0.0648, 0.3061, 0.802], ["O", 0.4491, 0.9996, 0.8117], ["Sn", 0.0579, 0.5386, 0.0241], ["O", 0.4292, 0.8156, 0.9971], ["O", 0.6613, 0.8495, 0.366], ["O", 0.2694, 0.4941, 0.5067], ["Si", 0.8345, 0.3877, 0.1659], ["O", 0.7046, 0.6346, 0.7444], ["O", 0.3803, 0.4246, 0.1291], ["O", 0.0325, 0.0092, 0.0881], ["O", 0.4658, 0.7478, 0.3293], ["O", 0.2334, 0.9845, 0.7503], ["O", 0.156, 0.6029, 0.6541], ["Si", 0.7056, 0.5385, 0.8356], ["O", 0.2913, 0.6924, 0.443], ["Sn", 0.4449, 0.768, 0.1665], ["Si", 0.7468, 0.8761, 0.4638], ["Si", 0.5661, 0.9354, 0.3329], ["O", 0.994, 0.6692, 0.0981], ["O", 0.9864, 0.0193, 0.8762], ["O", 0.6614, 0.7929, 0.9631], ["O", 0.3863, 0.0525, 0.6126], ["O", 0.8682, 0.1396, 0.0044], ["Si", 0.2968, 0.523, 0.1624], ["O", 0.1365, 0.0141, 0.2803], ["Sn", 0.9441, 0.4146, 0.8042], ["Sn", 0.7491, 0.9967, 0.6775], ["O", 0.4963, 0.7495, 0.7697], ["O", 0.2789, 0.1264, 0.3998], ["O", 0.7408, 0.4439, 0.2396], ["O", 0.5287, 0.7274, 0.5274], ["Sn", 0.6314, 0.7407, 0.6582], ["O", 0.7128, 0.2404, 0.3269], ["Sn", 0.275, 0.7596, 0.9985], ["O", 0.5725, 0.6819, 0.1283], ["Sn", 0.1122, 0.9343, 0.835], ["O", 0.3451, 0.639, 0.1086], ["Sn", 0.3756, 0.3352, 0.9995], ["Sn", 0.6886, 0.285, 0.754], ["O", 0.2855, 0.741, 0.8192], ["O", 0.2257, 0.3303, 0.9529], ["O", 0.5087, 0.9224, 0.207], ["O", 0.1886, 0.8988, 0.975], ["Sn", 0.1849, 0.9725, 0.135], ["Sn", 0.9416, 0.0247, 0.4839], ["O", 0.6358, 0.0445, 0.3181], ["O", 0.5315, 0.2345, 0.7497], ["O", 0.6657, 0.2243, 0.9354], ["O", 0.3514, 0.8257, 0.6329], ["O", 0.7502, 0.7835, 0.5584], ["Si", 0.8426, 0.2494, 0.3504], ["O", 0.3678, 0.6089, 0.6675], ["O", 0.4476, 0.1892, 0.9953], ["O", 0.5248, 0.2009, 0.4166], ["O", 0.1776, 0.4965, 0.1197], ["O", 0.7429, 0.2956, 0.605], ["O", 0.4573, 0.5547, 0.4214], ["O", 0.9153, 0.4187, 0.6467], ["O", 0.7653, 0.5011, 0.5161], ["O", 0.2919, 0.534, 0.2927], ["O", 0.8349, 0.2851, 0.8437], ["O", 0.8916, 0.1356, 0.385], ["Si", 0.5328, 0.6608, 0.4094], ["Sn", 0.3961, 0.1641, 0.4987], ["Si", 0.602, 0.1714, 0.3163], ["O", 0.9016, 0.0225, 0.6407], ["O", 0.2635, 0.4276, 0.7146], ["O", 0.8291, 0.5089, 0.8668], ["O", 0.6915, 0.1099, 0.7701], ["O", 0.2425, 0.9122, 0.4313], ["O", 0.3268, 0.1727, 0.7868], ["Si", 0.3725, 0.73, 0.7176], ["Sn", 0.1265, 0.6652, 0.7954], ["Si", 0.3248, 0.5694, 0.4145], ["Sn", 0.3675, 0.8298, 0.4735], ["O", 0.9098, 0.4928, 0.1307], ["O", 0.779, 0.6675, 0.0942], ["O", 0.8767, 0.6346, 0.2878], ["O", 0.6543, 0.883, 0.7485], ["O", 0.8972, 0.2974, 0.2386], ["O", 0.0174, 0.3837, 0.9846], ["O", 0.2814, 0.8317, 0.1526], ["O", 0.0507, 0.8026, 0.7762], ["O", 0.4715, 0.9467, 0.4234], ["O", 0.702, 0.9864, 0.5259], ["Si", 0.1036, 0.2974, 0.9275], ["Si", 0.2637, 0.5288, 0.6337], ["Si", 0.9899, 0.086, 0.9915], ["Sn", 0.4695, 0.0675, 0.1136], ["O", 0.8702, 0.8962, 0.4226], ["O", 0.39, 0.2995, 0.5775], ["O", 0.6458, 0.5803, 0.9474], ["O", 0.0826, 0.1789, 0.9798], ["O", 0.7903, 0.3335, 0.0566], ["O", 0.0951, 0.0525, 0.4875], ["O", 0.6482, 0.6346, 0.3637], ["Si", 0.8852, 0.6253, 0.1566], ["Si", 0.1914, 0.0267, 0.399], ["O", 0.0356, 0.5451, 0.8535], ["O", 0.1648, 0.6533, 0.9568], ["Si", 0.3441, 0.0522, 0.7364], ["O", 0.8702, 0.3422, 0.4415], ["Sn", 0.3798, 0.3185, 0.7347], ["Sn", 0.5434, 0.8673, 0.8868], ["O", 0.3124, 0.0673, 0.1184], ["O", 0.4334, 0.3938, 0.8671], ["O", 0.5643, 0.0075, 0.9858], ["O", 0.6454, 0.4351, 0.7822]]}, "structure_after_r2scan": {"lattice_angstrom": [[11.561, 0.296, -0.454], [0.296, 12.731, -0.132], [-0.454, -0.132, 11.931]], "sites_fractional": [["Sn", 0.7856, 0.5385, 0.3744], ["Si", 0.6787, 0.6827, 0.0392], ["Si", 0.7701, 0.2561, 0.9593], ["Si", 0.8372, 0.3692, 0.5617], ["Sn", 0.5151, 0.1408, 0.8587], ["O", 0.5, 0.1824, 0.2306], ["O", 0.134, 0.2991, 0.8179], ["O", 0.4472, 0.9877, 0.8037], ["Sn", 0.0823, 0.5379, 0.0006], ["O", 0.433, 0.8291, 0.9927], ["O", 0.6849, 0.8639, 0.3775], ["O", 0.2768, 0.5071, 0.4869], ["Si", 0.8275, 0.3776, 0.1778], ["O", 0.7146, 0.6299, 0.7418], ["O", 0.4352, 0.4418, 0.1353], ["O", 0.0049, 0.0047, 0.0714], ["O", 0.47, 0.7576, 0.3275], ["O", 0.2033, 0.99, 0.7399], ["O", 0.1468, 0.6269, 0.623], ["Si", 0.7032, 0.5414, 0.8359], ["O", 0.2879, 0.7005, 0.4283], ["Sn", 0.4536, 0.784, 0.1618], ["Si", 0.7807, 0.87, 0.4843], ["Si", 0.5742, 0.9451, 0.3519], ["O", 0.0307, 0.6248, 0.1243], ["O", 0.9181, 0.0066, 0.8653], ["O", 0.6817, 0.7944, 0.9755], ["O", 0.3625, 0.0473, 0.6078], ["O", 0.8272, 0.1449, 0.0052], ["Si", 0.3354, 0.5375, 0.1422], ["O", 0.1286, 0.0446, 0.2541], ["Sn", 0.9458, 0.404, 0.8149], ["Sn", 0.7869, 0.003, 0.7205], ["O", 0.5051, 0.7641, 0.7688], ["O", 0.2973, 0.1216, 0.3824], ["O", 0.7361, 0.4398, 0.255], ["O", 0.5337, 0.7348, 0.5332], ["Sn", 0.6495, 0.7534, 0.6691], ["O", 0.6965, 0.2454, 0.3437], ["Sn", 0.2689, 0.7746, 0.9785], ["O", 0.5928, 0.6956, 0.1391], ["Sn", 0.0663, 0.9387, 0.7986], ["O", 0.3612, 0.6529, 0.0924], ["Sn", 0.3727, 0.3337, 0.0302], ["Sn", 0.6565, 0.2925, 0.7387], ["O", 0.2804, 0.7411, 0.8082], ["O", 0.2236, 0.2666, 0.0393], ["O", 0.5156, 0.9329, 0.2164], ["O", 0.1606, 0.9041, 0.9478], ["Sn", 0.1739, 0.9758, 0.1155], ["Sn", 0.9596, 0.0183, 0.4951], ["O", 0.6282, 0.0583, 0.3558], ["O", 0.4965, 0.2387, 0.7174], ["O", 0.6359, 0.2528, 0.9089], ["O", 0.3342, 0.8315, 0.6256], ["O", 0.7747, 0.7761, 0.5717], ["Si", 0.837, 0.2317, 0.3567], ["O", 0.3747, 0.6211, 0.6564], ["O", 0.46, 0.1961, 0.0109], ["O", 0.5158, 0.2201, 0.4568], ["O", 0.237, 0.4853, 0.0547], ["O", 0.7399, 0.2956, 0.6035], ["O", 0.4708, 0.5673, 0.4083], ["O", 0.9438, 0.3829, 0.6554], ["O", 0.7866, 0.4861, 0.5243], ["O", 0.2907, 0.5496, 0.2667], ["O", 0.8313, 0.2876, 0.8445], ["O", 0.8779, 0.1142, 0.3891], ["Si", 0.544, 0.6719, 0.4116], ["Sn", 0.3779, 0.1732, 0.5204], ["Si", 0.5817, 0.1796, 0.3482], ["O", 0.956, 0.0113, 0.6657], ["O", 0.2535, 0.4605, 0.7052], ["O", 0.8354, 0.5057, 0.8803], ["O", 0.6806, 0.1175, 0.7616], ["O", 0.2444, 0.9146, 0.3804], ["O", 0.3302, 0.1532, 0.8035], ["Si", 0.3741, 0.7385, 0.7098], ["Sn", 0.1105, 0.6688, 0.7731], ["Si", 0.328, 0.5824, 0.3965], ["Sn", 0.3645, 0.8343, 0.4653], ["O", 0.922, 0.4629, 0.1543], ["O", 0.805, 0.6472, 0.0997], ["O", 0.9067, 0.612, 0.3078], ["O", 0.6814, 0.8884, 0.7653], ["O", 0.8827, 0.2723, 0.2397], ["O", 0.0281, 0.3788, 0.9743], ["O", 0.2715, 0.8354, 0.1398], ["O", 0.0159, 0.7992, 0.7539], ["O", 0.4816, 0.9411, 0.4442], ["O", 0.7563, 0.9824, 0.5547], ["Si", 0.116, 0.2723, 0.9483], ["Si", 0.2633, 0.5483, 0.6153], ["Si", 0.9475, 0.0825, 0.9798], ["Sn", 0.4712, 0.0709, 0.1159], ["O", 0.9107, 0.8794, 0.4441], ["O", 0.2724, 0.2729, 0.588], ["O", 0.6421, 0.5925, 0.9449], ["O", 0.0416, 0.1672, 0.9491], ["O", 0.7689, 0.3429, 0.0572], ["O", 0.1152, 0.0586, 0.4797], ["O", 0.6725, 0.6516, 0.3806], ["Si", 0.9119, 0.5914, 0.1737], ["Si", 0.1984, 0.036, 0.376], ["O", 0.0499, 0.5329, 0.8313], ["O", 0.1431, 0.676, 0.9438], ["Si", 0.3266, 0.0388, 0.7339], ["O", 0.8886, 0.3141, 0.4515], ["Sn", 0.2926, 0.3124, 0.7465], ["Sn", 0.5577, 0.8798, 0.8939], ["O", 0.3102, 0.0471, 0.077], ["O", 0.3851, 0.3688, 0.8768], ["O", 0.5717, 0.0215, 0.9838], ["O", 0.6369, 0.4437, 0.7767]]}, "run_times": ["r²SCAN and HSE06 on the channel's crystal in our DFT code (8 atoms): 44 s on 16 vCPUs (Intel Xeon).", "melt, quench and vibrations of the glass with PET-MAD, 6 runs (114 atoms): 2,376 to 2,597 s each on 4 vCPUs (AMD EPYC).", "r²SCAN relaxation of the glass in our DFT code, 6 runs (114 atoms): 171 to 1,532 s each on 16 vCPUs (AMD EPYC, Intel Xeon).", "levels of the glass in our DFT code, once with HSE06 and twice with dielectric-dependent PBE0, 6 runs (114 atoms): 334 to 746 s each on 16 vCPUs (AMD EPYC, Intel Xeon).", "melt and quench of the insulator on the channel with PET-MAD, 10 runs (242 atoms): 698 to 1,727 s each on 16 vCPUs (AMD EPYC, Intel Xeon).", "r²SCAN relaxation of the stack in our DFT code, 10 runs (242 atoms): 333 to 1,221 s each on 16 vCPUs (AMD EPYC, Intel Xeon)."]}